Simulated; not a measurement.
{"formula": "TaV5Mn6", "space_group": "Cmmm", "property": "relaxed structure and formation energy", "method": {"name": "r²SCAN", "program": "dft", "known_error": "On magnetic metals in our tests, it missed measured formation enthalpies by 0.08 eV per atom and volumes by 2% on average. Its competing phases and elements may have used any of our builds. Put on one zero, their energies agreed within 0.13 meV per atom in nine of ten, but about one magnetic run in fifty ended in another state."}, "notes": ["A learned potential took the relaxation's first steps, and DFT finished it. No distortion of lower symmetry was looked for, except any that an order of spins or orbitals brings, so the crystal may be unstable against one.", "The values with spin–orbit coupling rest on a further run, with no atom moved and the spins started along c. All the others leave it out.", "The hull is built from a list of measured and predicted phases of these elements, in the same method. Most of those were relaxed by a learned potential and then loosely by DFT, which in a few left the potential's cell as it was.", "In our tests the cohesive energies of 22 transition metals missed by 0.4 eV per atom on average, and a compound carries its elements' errors in proportion.", "The states at the Fermi level are averaged over about 0.1 eV.", "A label such as V1 counts that element's sites, in the structure's order.", "The formation energy is relative to bcc Ta, bcc V and antiferromagnetic δ-Mn (lower in r²SCAN than its usual form).", "Our list of phases has no other structure of this formula, so none was compared.", "The magnetic orders were compared without spin–orbit coupling, which is strong on Ta, and can change which is lowest.", "r²SCAN can give a metal moments that are too large, or that the real one lacks, and can choose the wrong order.", "r²SCAN's large moments on V made several metals' volumes over 5% too large in our tests."], "values": {"formation_energy_eV_per_atom": -0.164, "energy_above_hull_meV_per_atom": 44, "cohesive_energy_eV_per_atom": 4.39, "band_gap_eV": 0.0, "states_at_fermi_level_per_eV_per_atom": 0.59, "unenhanced_sommerfeld_coefficient_mJ_per_K2_per_mol_of_atoms": 1.38, "density_g_per_cm3": 7.86, "volume_Å3_per_atom": 13.47, "magnetic_order": "ferrimagnetic", "kind_of_order_is_decided_in_this_method": true, "net_moment_μB_per_formula_unit": 2.0, "formation_energy_with_spin_orbit_eV_per_atom": -0.166, "band_gap_with_spin_orbit_eV": 0.0, "states_at_fermi_level_with_spin_orbit_per_eV_per_atom": 0.58, "dimensions_of_bonding": 3, "is_polar": false, "nearest_neighbours_Å": {"V–Mn": 2.56, "Ta–Mn": 2.61}, "neighbours": {"Ta": "8 Mn (4 at 2.61 and 4 at 2.63 Å) and 6 V (2 at 3.00 and 4 at 3.01 Å)", "V1": "8 Mn (4 at 2.58 and 4 at 2.61 Å), 4 V at 3.00 Å and 2 Ta at 3.00 Å", "V2": "8 Mn (2 at 2.58, 4 at 2.61 and 2 at 2.62 Å), 4 V (2 at 2.98 and 2 at 3.00 Å) and 2 Ta at 3.01 Å", "V3": "8 Mn (2 at 2.56 and 6 at 2.58 Å) and 6 V at 3.00 Å", "Mn1": "6 V (4 at 2.58 and 2 at 2.62 Å), 2 Ta at 2.61 Å and 6 Mn (1 at 2.94, 4 at 3.02 and 1 at 3.06 Å)", "Mn2": "7 V (1 at 2.56, 3 at 2.58 and 3 at 2.61 Å), 1 Ta at 2.63 Å and 6 Mn (3 at 2.96, 2 at 3.02 and 1 at 3.04 Å)"}, "lowest_mixture_of_other_formulas": [{"formula": "VMn", "space_group": "Pm-3m", "share_of_atoms": 0.833, "formation_energy_eV_per_atom": -0.224, "structure_is_from": "the Materials Project"}, {"formula": "TaMn", "space_group": "Pm-3m", "share_of_atoms": 0.167, "formation_energy_eV_per_atom": -0.131, "structure_is_by_analogy": true}], "energy_above_that_mixture_meV_per_atom": 44}, "structure": {"cell": {"a": 4.237, "b": 12.721, "c": 5.997}, "sites": [["Ta", "2a", 0, 0, 0], ["V", "2d", 0, 0, 0.5], ["V", "4i", 0, 0.3324, 0], ["V", "4j", 0, 0.3334, 0.5], ["Mn", "4l", 0, 0.5, 0.2551], ["Mn", "8n", 0, 0.1687, 0.2534]], "relaxed_in": "r²SCAN", "before_relaxation": {"source": "a calculated one from the Alexandria database", "space_group": "Cmmm", "cell": {"a": 4.115, "b": 12.338, "c": 5.823}, "sites": [["Ta", "2a", 0, 0, 0], ["V", "2d", 0, 0, 0.5], ["V", "4i", 0, 0.3307, 0], ["V", "4j", 0, 0.3326, 0.5], ["Mn", "4l", 0, 0.5, 0.2577], ["Mn", "8n", 0, 0.1696, 0.254]]}}, "run_times": {"relaxation_and_ground_state": ["The learned potential PET-OMat, first guess at the structure, which DFT may not use (12 atoms): 11 s on 4 vCPUs (AMD EPYC).", "r²SCAN single point (12 atoms, 72 k-points, spin-polarised): 3.6 min on 4 vCPUs (Intel Xeon).", "r²SCAN single point (12 atoms, 270 k-points, spin-polarised, light settings): 28 s on 16 vCPUs (AMD EPYC).", "r²SCAN relaxation, 3 runs (12 atoms): from 11 s (576 k-points, 3 steps) to 31 s (270 k-points, spin-polarised, 8 steps) on 16 vCPUs (AMD EPYC), summing to 56 s.", "r²SCAN single point, 2 runs (12 atoms): 14 s (270 k-points, light settings) and 29 s (576 k-points) on 4 vCPUs (AMD EPYC).", "r²SCAN single point, 95 runs (spin-polarised): from 7 s to 33 s (both of those: 12 atoms, 270 k-points, light settings) on 16 vCPUs, summing to 28 min.", "r²SCAN single point with band energies (12 atoms, 540 k-points, bands at 220 k-points, spin-polarised): 34 s on 16 vCPUs (AMD EPYC).", "r²SCAN single point with density of states (12 atoms, 144 k-points, 1,152-point k-mesh for the density of states, spin-polarised): 27 s on 16 vCPUs (AMD EPYC).", "r²SCAN+SOC single point with density of states (12 atoms, 144 k-points, 1,152-point k-mesh for the density of states): 55 s on 16 vCPUs (AMD EPYC).", "Together these used 8.6 vCPU-hours."]}}